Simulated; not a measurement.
{"formula": "Fe2Co3Ir2", "space_group": "C2/m", "property": "magnetocrystalline anisotropy and orbital moments", "method": {"name": "r²SCAN with spin–orbit coupling, in the projected form, by second variation, summed by tetrahedra, without the spins' canting", "program": "dft", "known_error": "On 20 ferromagnetic metals in our tests, given their measured structures and orders, it had the measured easy direction for 16 and the anisotropy constant within a factor of two for 10, but another order can reverse its sign. r²SCAN has no unique form for spins that can tilt. On 60 random magnets with small cells, in the DFT code but with smearing, older PAW data and coarser k-meshes, the spin–orbit part in its multicollinear form, which we trust less, differed from the projected form's by a median of 21%, and had the other sign for 6."}, "notes": ["Spin–orbit coupling is added to the collinear state by second variation. In r²SCAN the spin moments within atomic spheres are Fe 2.99, Co1 2.00, Co2 2.00, Ir 0.34 μB. The magnetic atoms are taken to be those of Fe, Co1 and Co2.", "The anisotropy field is 2K/M, the magnetic hardness is √(K/μ₀M²), and the bound on the energy product is for a coercivity as large as that field.", "With so heavy an element, second variation can be a third off a self-consistent result.", "The anisotropy is for 0 K, and includes the dipolar energy. We haven't tested the orbital moments against measurements.", "An element's sites are numbered as they come in the structure.", "The remaining notes are on the crystal's structure and ground state.", "r²SCAN puts the magnetic metals Cr, Fe and Co too low in energy beside many of their compounds, so one that has been made can seem unstable, most of all where that element is among its competing phases.", "r²SCAN can give a metal moments that are too large, or that the real one lacks, and can choose the wrong order."], "caution": "The crystal's structure or ground state is in some doubt; see the notes after the results.", "values": {"anisotropy_constant_MJ_per_m3": 3.64, "anisotropy_energy_meV_per_magnetic_atom": 0.39, "easy_axis": "[−0.16 0 1]", "hard_axis": "[201]", "direction_is_clear_of_the_k_point_error": true, "anisotropy_field_T": 5.6, "magnetic_hardness_parameter": 1.31, "bound_on_the_energy_product_kJ_per_m3": 531, "spin_magnetisation_T": 1.63, "orbital_moments_μB": {"spins along [−0.16 0 1]": {"Fe": 0.079, "Co1": 0.094, "Co2": 0.087, "Ir": 0.009}, "spins along b": {"Fe": 0.078, "Co1": 0.083, "Co2": 0.082, "Ir": 0.026}}}, "structure": {"cell": {"a": 8.342, "b": 3.61, "c": 5.782, "beta": 97.65}, "sites": [["Fe", "4i", 0.4252, 0, 0.2688], ["Co", "2a", 0, 0, 0], ["Co", "4i", 0.2883, 0, 0.8642], ["Ir", "4i", 0.1415, 0, 0.4268]], "relaxed_in": "r²SCAN", "starting_structure": "a calculated one from the Alexandria database"}, "ground_state": {"method": "r²SCAN", "program": "dft", "energy_above_hull_meV_per_atom": 127, "magnetic_order": "ferromagnetic", "kind_of_order_is_decided_in_this_method": false}, "notes_on_the_results": {"notes": ["The easiest direction is [−0.16 0 1]. Spins along b cost 0.392 meV per magnetic atom more, and along [201], the hardest, 1.832. The barrier between the first two is K = 3.64 MJ/m³, to within about 0.12 from the k-points and how they are summed.", "In meV per magnetic atom, the energy along b less that along [−0.16 0 1] is made of +0.42 from spin–orbit coupling in second variation with smearing, −0.03 from removing the smearing and −0.01 from the dipolar fields between the atoms (without a sample's shape). Half the change in each element's spin–orbit energy is Fe +0.04, Co −0.04, Ir +0.43. That splits what two elements cause together equally between them, and would add up to the first part if second order were exact.", "Orbital moments are means over a site's atoms, projected on orthogonalised (Löwdin) atomic orbitals, in second variation, and positive where parallel to the atom's spin.", "The dipolar part is summed over the spin density of the run without spin–orbit coupling. It leaves out each atom's field on itself, taking an atom to be all the points that lie nearest to it.", "In its projected form, r²SCAN sees the spin density only along the direction that is being tested, so a tilt of the spins away from that direction has no exchange field. Symmetry lets the spins cant when they lie along some of these directions. The projected form leaves out the energy of that canting, which can exceed the whole anisotropy, and reverse its sign.", "The finest k-mesh has 12,960 points. The directions' energies are summed on it by tetrahedra, which have no smearing but converge more slowly with the k-mesh. The density, the spin and orbital moments and the elements' shares have a Gaussian smearing of 0.1 eV. The PAW data and the cutoff, of 627 eV, are the defaults of the DFT code.", "The remaining notes are on the crystal's structure and ground state.", "The magnetic order is undecided, since the lowest states are too close to rank with confidence."]}, "run_times": {"this_property": ["r²SCAN single point (7 atoms, 480 k-points, spin-polarised): 21 s on 8 vCPUs (Intel Xeon).", "NumPy and SciPy, dipolar sum over the spin density: 2 s on 8 vCPUs (Intel Xeon).", "r²SCAN single point with force-theorem magnetic anisotropy, continued from the converged state, 2 runs (7 atoms, 480 k-points, spin-polarised): 3.0 min (3,840-point k-mesh for the non-self-consistent bands) and 7.3 min (12,960-point k-mesh for the non-self-consistent bands) on 8 vCPUs (Intel Xeon).", "Together these used 85 vCPU-minutes."]}}